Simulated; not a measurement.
{"property": "capture of carriers at a defect's level", "host": "hexagonal La₂O₃", "formula": "La2O3", "space_group": "P-3m1", "defect": "N on a site of O", "symbol": "N_O", "level": "(+2/+1)", "series": ["Capture at the levels of N_O in hexagonal La₂O₃", "Capture at the (+2/+1) level of N_O in hexagonal La₂O₃, alone and with a neighbouring defect", "Capture at the (+2/+1) level of defects on a site of O in hexagonal La₂O₃", "Capture at the (+2/+1) level of N on an anion's site, in several hosts"], "method": "Every value is calculated by DFT, and not measured, in our plane-wave PAW DFT code. Each is under its method's name: the screened hybrid HSE06; DD-r²SCAN, which is r²SCAN with a share of 1/ε∞ = 0.225 of unscreened exact exchange; the middle-range hybrid HISS; or plain r²SCAN, whose gap is too narrow. The cell has 120 sites, on r²SCAN's lattice, with one mean-value k-point and smooth cutoffs centred on 510 eV (HSE06 and HISS) and 540 eV (DD-r²SCAN and r²SCAN). Each charge's start came from a search of many sites, shapes and spins in r²SCAN and HSE06, on an earlier build. HSE06 relaxed those starts. To find two states that a downhill path joins, one charge's structure is then given the other charge and relaxed. Each method relaxed both states at those spins, and followed each along the line through the minima, with closed shells kept unpolarised. Lower electronic states were searched for at both minima's structures, and not at the other points. The points take a looser SCF tolerance than the default, which moved a test's energy by under 0.2 meV. Where the carrier leaves its orbital on the defect, the difference of the two curves is extended as a straight line. Levels have Kumagai and Oba's correction (Phys. Rev. B 89, 195205), and count from that method's own band edges. The ions beyond the cell are added, as a second vibration that a point charge displaces, to the relaxation energies, Huang–Rhys factors, light, barriers and cross-sections. Cross-sections follow Alkauskas, Yan and Van de Walle (Phys. Rev. B 90, 075202), on each method's anharmonic curves. All take HSE06's electron–phonon coupling with the bands within 26 meV of the edge, uncorrected for the cell's charge, and a point charge's Sommerfeld factor at HSE06's harmonic mean mass. That analysis is by our own code. There is no spin–orbit coupling, dispersion term, vibrational entropy or narrowing of the gap by vibrations.", "lab_check": {"result": "This kind missed most of the marks that were set before it was compared with measurements. Only its levels passed. The figures are HSE06's, mostly for Si, Ge and GaN, and no gate oxide or silicon nitride was checked.", "levels": "Passed in HSE06 and DD-r²SCAN, and missed in the other two. 55 of 57 were found, and missed by 0.13 eV on average (10% of the gap), and by up to 0.67. DD-r²SCAN's missed by 0.13, HISS's by 0.18 and r²SCAN's by 0.28. Differences within a host missed by 0.14 eV, which is 90% of their mean size, though those over 0.2 eV had the right sign in 93% of pairs. The only three in oxides (Ga₂O₃ and ZnO) were all about 0.4 eV too shallow (34 to 71% of their depth). HSE06's gaps of GaN and AlN are 8% too narrow, and the other hybrids' 5 to 16% too wide. Oxides' gaps may be further off.", "relaxation_energies": "Missed. 20 were too large by 0.17 eV on average (53% of the measured mean), as an offset and not a factor, and the other hybrids' were larger still. In GaN about 0.07 eV of that comes from how the measured ones are defined. Changes within a host were good to 28%, and those over 0.1 eV had the right sign in 96% of pairs. Ten phonon energies were 37% too low, largely as they leave out the ions beyond the cell.", "light": "Missed. All 16 energies were too low, by 0.45 eV on average (17%; DD-r²SCAN's missed by 12% and HISS's by 11%) and by up to 1.3 in ZnO, though changes over 0.2 eV within a host all had the right sign. Ten widths in GaN were within 11% on average, but their order was unreliable.", "cross_sections": "Missed badly. 30 of 44 got a value. The 16 that release under three times their relaxation energy were off by a median factor of 10, and by up to 10⁵. The other 14 were off by a median factor of about 6,000, and by up to 10¹⁰ or more, nearly all too low, as were all 7 at attractive centres.", "barriers": "Missed. The cross-sections' own had a value for only 11, which missed by 0.02 eV on average, or as much as their size. Of the 16 classical barriers on the curves, 8 were under 0.1 eV, and the rest were 0.12 to 2.3 eV. So a high barrier or a small cross-section here doesn't show that the real capture is slow."}, "known_error": "A random sample, of 69 levels of 25 defects, was repeated in HSE06 in a cell about twice as large, at one k-point. In gaps over 2 eV the levels moved by 0.3% of the gap on average, the relaxation energies by 1.5% of their mean and the barriers by 5% of theirs. In narrower gaps those were 1.3%, 7% and 27%, the last mostly in a few cases. Cross-sections typically moved under twofold, but at worst by over 10⁵ (in Ge). By the later, fuller set of those repeats, about one in nine distances between the minima, and one in seven Huang–Rhys factors, moved by 10% or more. Searching 26 crossings in all coordinates changed their barriers by about 20% of their mean, and lowered 5 by over 0.1 eV. In a small cell, VASP's HSE06 repeated 172 sums of the two relaxation energies to 0.3% of their mean in the wider gaps, and to 0.5% in the narrower. In one more it ended in another electronic state, and was 55% higher. A barrier that rests on an extended curve is rough. Searching 61 defects again, with three times the random moves, found a lower state at 7 of their 183 stable charges (4%).", "definitions": "Q is the mass-weighted distance along the straight line from the higher charge's minimum (x = 0) to the lower's (x = 1). A charge's relaxation energy is its energy at the other's structure above its own minimum. Its phonon energy is from the cell's curvature along Q about that minimum, and its Huang–Rhys factor counts the phonons in its relaxation. A barrier on the curves is the least classical energy at which the two states meet, with the carrier at its band's edge. Tunnelling or a crossing off the line can make a real activation energy far lower, and a repulsive centre's field adds to it. Marcus's is (released − λ)²/4λ, for the mean relaxation energy λ, where the two are within twofold. A capture is inverted if it releases more than the final charge's relaxation energy. Light's energies are vertical ones, between the level and that band's edge. They're given where they lie in the gap and both charges keep the carrier on the defect, and don't show that it glows. A width is at half height, for a Gaussian. It takes one vibration along the line for all those in the cell, and so is narrower than they would give wherever soft and stiff ones both take part. A cross-section is for direct capture by many phonons alone, into one final structure, and is the coefficient over √(3kT/m), with the density-of-states mass. It leaves out capture through excited or hydrogen-like states, other vibrations, Auger capture and light, so a real one can be far larger. The carrier is taken to be in its band, though many oxides trap holes by themselves. A host's atom between the sites, with an empty site beside it, has sometimes just swung aside by about 1 Å, with its bonds whole. A small v is a vacancy.", "notes_with_values_in_HSE06_unless_they_name_another_method": ["In this host HSE06 traps a hole with no defect, about 0.29 eV from its band's edge. So a defect binds one only by as much as its level is deeper than that."], "band_gap_eV": {"HSE06": 5.24, "DD-r²SCAN": 6.03, "HISS": 5.89, "r²SCAN": 4.23}, "level_above_valence_band_eV": {"HSE06": 2.06, "DD-r²SCAN": 2.56, "HISS": 2.66, "r²SCAN": 1.31}, "distance_between_the_minima_u½Å": {"HSE06": 3.7, "DD-r²SCAN": 3.64, "HISS": 3.65, "r²SCAN": 3.53}, "longest_move_of_an_atom_Å": {"HSE06": 0.29, "DD-r²SCAN": 0.31, "HISS": 0.3, "r²SCAN": 0.31}, "part_of_each_relaxation_energy_from_ions_beyond_the_cell_eV": 0.31, "states": [{"charge": 2, "net_spin_μB": 1, "structure_in_HSE06": "One N lies on a 6-fold site of O, with 1 O at 1.36 Å and 6 La at 2.71 to 2.97 Å. One O lies between the sites, with 1 N at 1.36 Å, 3 La at 2.38 to 2.58 Å and 1 O at 3.04 Å. A 4-fold site of O is empty, 3.10 Å from the N and 1.83 Å from the O. Those two atoms are 1.36 Å apart.", "relaxation_energy_eV": {"HSE06": 1.29, "DD-r²SCAN": 1.32, "HISS": 1.36, "r²SCAN": 1.17}, "phonon_energy_meV": {"HSE06": 26, "DD-r²SCAN": 27, "HISS": 27, "r²SCAN": 26}, "Huang_Rhys_factor": {"HSE06": 43.0, "DD-r²SCAN": 42.0, "HISS": 44.0, "r²SCAN": 38.0}}, {"charge": 1, "net_spin_μB": 0, "structure_in_HSE06": "One N lies on a 6-fold site of O, with 1 O at 1.53 Å and 6 La at 2.67 to 2.83 Å. One O lies between the sites, with 1 N at 1.53 Å and 4 La at 2.32 to 3.23 Å. A 4-fold site of O is empty, 3.02 Å from the N and 1.62 Å from the O. Those two atoms are 1.53 Å apart.", "relaxation_energy_eV": {"HSE06": 1.24, "DD-r²SCAN": 1.28, "HISS": 1.3, "r²SCAN": 1.16}, "phonon_energy_meV": {"HSE06": 24, "DD-r²SCAN": 25, "HISS": 25, "r²SCAN": 24}, "Huang_Rhys_factor": {"HSE06": 44.0, "DD-r²SCAN": 44.0, "HISS": 45.0, "r²SCAN": 41.0}}], "electron_capture": {"reaction": "N_O(+2) + e⁻ → N_O(+1)", "centre": "attractive", "energy_released_eV": {"HSE06": 3.18, "DD-r²SCAN": 3.48, "HISS": 3.23, "r²SCAN": 2.92}, "Marcus's_barrier_eV": {"HSE06": 0.72, "DD-r²SCAN": 0.91, "HISS": 0.67, "r²SCAN": 0.66}, "emitted_light_eV": {"HSE06": 1.93, "DD-r²SCAN": 2.2, "HISS": 1.92, "r²SCAN": 1.76}, "its_width_at_0_K_eV": {"HSE06": 0.48, "DD-r²SCAN": 0.49, "HISS": 0.49, "r²SCAN": 0.47}, "absorbed_light_that_frees_the_carrier_eV": {"HSE06": 4.46, "DD-r²SCAN": 4.8, "HISS": 4.59, "r²SCAN": 4.09}, "doubts_on_the_cross_section": "With the coupling at N_O(+2) instead, HSE06 gives under 1e-24 cm². An attractive centre often captures much faster through its hydrogen-like states.", "direct_multiphonon_cross_section_at_300_K_cm²": {"HSE06": 3.2e-23, "DD-r²SCAN": "under 1e-24", "HISS": 9.1e-23, "r²SCAN": 4.3e-22}, "in_HSE06": {"coupling_eV_per_u½Å": 0.017, "coupling_taken_at": "N_O(+1)", "Sommerfeld_factor_at_300_K": 13.0, "coefficient_at_300_K_cm³_per_s": 3.7e-16, "cross_section_cm²": {"150 K": "under 1e-24", "450 K": 1.4e-21}, "its_activation_energy_near_300_K_eV": 0.22}}, "hole_capture": {"reaction": "N_O(+1) + h⁺ → N_O(+2)", "centre": "repulsive", "energy_released_eV": {"HSE06": 2.06, "DD-r²SCAN": 2.56, "HISS": 2.66, "r²SCAN": 1.31}, "barrier_rests_on_an_extended_curve_in": "r²SCAN", "barrier_on_the_curves_eV": {"r²SCAN": 0.0}, "Marcus's_barrier_eV": {"HSE06": 0.13, "DD-r²SCAN": 0.3, "HISS": 0.33, "r²SCAN": 0.0}, "emitted_light_eV": {"HSE06": 0.78, "DD-r²SCAN": 1.23, "HISS": 1.3, "r²SCAN": 0.14}, "its_width_at_0_K_eV": {"HSE06": 0.48, "DD-r²SCAN": 0.49, "HISS": 0.5}, "absorbed_light_that_frees_the_carrier_eV": {"HSE06": 3.31, "DD-r²SCAN": 3.84, "HISS": 3.97, "r²SCAN": 2.47}, "direct_multiphonon_cross_section_at_300_K_cm²": {"HSE06": 9.8e-19, "DD-r²SCAN": 4.9e-21, "HISS": 3e-21, "r²SCAN": 3.1e-17}, "its_range_among_the_hybrids_in_decades": 2.5, "in_HSE06": {"coupling_eV_per_u½Å": 0.0058, "coupling_taken_at": "N_O(+2)", "Sommerfeld_factor_at_300_K": 0.02, "coefficient_at_300_K_cm³_per_s": 7.6e-12, "cross_section_cm²": {"150 K": 8.5e-20, "450 K": 3.7e-18}, "its_activation_energy_near_300_K_eV": 0.09}}, "agreement_between_methods": {"the_level_lies": {"in the gap's lower half": "HSE06, DD-r²SCAN, HISS and r²SCAN"}, "the_lower_barrier_on_the_curves_is": {"the hole's": "HSE06, DD-r²SCAN, HISS and r²SCAN"}, "the_electron's_capture_is": {"inverted": "HSE06, DD-r²SCAN, HISS and r²SCAN"}, "the_hole's_capture_is": {"inverted": "HSE06, DD-r²SCAN, HISS and r²SCAN"}, "range_of_λ_among_the_hybrids_as_percent_of_its_mean": 5}, "atoms_in_HSE06": {"orbital_that_takes_the_carrier": "By Löwdin's projections at x = 0.5 and one k-point, which can make like atoms differ, it has 61% on N1 (mostly p), 14% on O1 (mostly p) and 5% on La4 (mostly d), and 1% on the half of the atoms that is furthest from the defect.", "bonds_and_near_distances_that_change_most_Å_from_+2_to_+1": ["La3–O1 3.549 → 3.225", "La4–N1 2.967 → 2.673", "N1–O1 1.361 → 1.529", "La10–O5 2.799 → 2.658", "La4–O1 2.576 → 2.440", "La9–O6 2.764 → 2.639"], "columns": "atom | place at x = 0, in Å from the defect's middle | move to x = 1, in Å | moments at x = 0 and 1, in μB | Bader charges likewise", "nearest_atoms": ["N1 | -1.02 0.59 0.88 | 0.13 -0.08 0.06 | 0.61 0.00 | -0.61 -1.07", "O1 | 0.04 -0.02 0.30 | 0.24 -0.14 -0.08 | 0.22 0.00 | -0.88 -1.01", "La1 | 1.04 2.00 -0.45 | -0.06 -0.06 -0.02 | 0.01 0.00 | 2.11 2.10", "La2 | -1.21 -1.90 -0.45 | 0.02 0.08 -0.01 | 0.01 0.00 | 2.11 2.10", "La3 | 3.06 -1.76 -0.40 | -0.03 0.01 0.01 | 0.00 0.00 | 2.12 2.12", "La4 | 1.08 -0.65 2.57 | -0.11 0.07 -0.04 | 0.03 0.00 | 2.15 2.14", "O2 | 2.76 -1.59 -2.76 | -0.02 0.01 0.01 | 0.00 0.00 | -1.41 -1.41", "La5 | 0.96 -0.55 -3.85 | -0.01 -0.01 -0.01 | 0.00 0.00 | 2.13 2.12", "O3 | 1.00 1.59 -2.81 | -0.02 0.00 -0.04 | 0.00 0.00 | -1.41 -1.41", "O4 | -0.87 -1.67 -2.81 | -0.02 0.01 -0.03 | 0.00 0.00 | -1.41 -1.41", "La6 | -3.00 1.73 -0.57 | 0.05 -0.03 0.02 | 0.04 0.00 | 2.14 2.13", "La7 | -0.99 2.90 2.54 | 0.04 -0.06 -0.02 | 0.01 0.00 | 2.12 2.12", "La8 | -3.02 -0.60 2.56 | 0.07 -0.01 -0.02 | 0.01 0.00 | 2.13 2.12", "O5 | 1.04 -2.83 0.89 | 0.01 -0.14 0.07 | 0.00 0.00 | -1.47 -1.46", "O6 | 3.01 0.52 0.91 | 0.12 0.07 0.06 | 0.00 0.00 | -1.47 -1.46", "La9 | 4.96 -0.56 2.54 | -0.04 0.02 0.00 | 0.00 0.00 | 2.14 2.14", "La10 | 2.98 -4.02 2.52 | -0.04 0.03 0.00 | 0.00 0.00 | 2.14 2.14"]}, "curves_in_HSE06": {"columns": "x | Q in u½Å | the cell's energy in eV above its own minimum, of N_O(+2) | of N_O(+1). Brackets mark a point that the curve leaves out, as one charge's electrons are changing their state there or before it, and a dash one that wasn't obtained.", "points": ["-1.39 | -5.13 | 2.628 | 5.773", "-1.05 | -3.89 | 1.423 | 4.155", "-0.71 | -2.63 | 0.620 | 2.834", "-0.36 | -1.35 | 0.154 | 1.766", "0.00 | 0.00 | 0.000 | 0.936", "0.25 | 0.92 | 0.067 | 0.523", "0.50 | 1.85 | 0.259 | 0.232", "0.75 | 2.77 | 0.567 | 0.058", "1.00 | 3.70 | 0.980 | 0.000", "1.39 | 5.13 | 1.802 | 0.141", "1.80 | 6.65 | (2.755) | 0.608", "2.20 | 8.14 | – | 1.415", "2.61 | 9.65 | – | 2.623"]}, "host_crystal": {"primitive_cell_Å": ["3.9352 0.0000 0.0000", "-1.9676 3.4080 0.0000", "0.0000 0.0000 6.1270"], "supercell_matrix": [[2, 4, 0], [2, -2, 0], [-1, -2, -2]], "nearest_image_Å": 13.6, "means_over_directions_in_r²SCAN": {"optical_permittivity": 4.45, "static_permittivity": 26.2, "mean_longitudinal_optical_phonon_meV": 64}, "masses_of_one_band_and_valley_in_HSE06": {"electron": {"density_of_states": 1.0, "harmonic_mean": 1.0}, "hole": {"density_of_states": 2.3, "harmonic_mean": 1.9}}}, "notes_on_the_results": {"notes_with_values_in_HSE06_unless_they_name_another_method": ["N_O(+1) is never the lowest charge (a negative U), by at least 0.15 eV: +2 and 0 are equal at 1.91 eV from the valence band's edge."]}, "run_times": ["HSE06 relaxation and search for lower electronic states in our DFT code, 3 runs (120 atoms): 22 to 39 s each on one H100.", "HSE06 in our DFT code: both charges' relaxations, the points of both curves, and the searches for lower electronic states (120 atoms): 171 s on one H100.", "HSE06 relaxation of the perfect supercell, and band edges in the primitive cell, in our DFT code (120 atoms): 19 s on one H200.", "HSE06 electron–phonon couplings with the band edges in our DFT code (120 atoms): 199 s on one H100.", "DD-r²SCAN in our DFT code: both charges' relaxations, the points of both curves, and the searches for lower electronic states (120 atoms): 284 s on one H100.", "DD-r²SCAN relaxation of the perfect supercell, and band edges in the primitive cell, in our DFT code (120 atoms): 19 s on one H200.", "HISS in our DFT code: both charges' relaxations, the points of both curves, and the searches for lower electronic states (120 atoms): 241 s on one H100.", "HISS relaxation of the perfect supercell, and band edges in the primitive cell, in our DFT code (120 atoms): 31 s on one H200.", "r²SCAN in our DFT code: both charges' relaxations, the points of both curves, and the searches for lower electronic states (120 atoms): 1,190 s on 32 vCPUs (AMD EPYC 9755).", "r²SCAN relaxation of the perfect supercell, and band edges in the primitive cell, in our DFT code (120 atoms): 18 s on 32 vCPUs (AMD EPYC)."]}